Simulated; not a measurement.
{"material": "amorphous SiO₂/largely crystalline HfO₂ with an oxide layer of 75% Sn and 25% Li", "family": "dipole layers between amorphous silica and largely crystalline hafnia", "design": {"dopant": "Sn", "codopant": "Li", "share": 25}, "added_cations_1e14_per_cm2": {"Li": 1.81, "Sn": 5.44}, "method": "Learned potentials made this structure. NEP89 quenched the two films, and PET-MAD relaxed them, and then, with every mass set to 25 u, melted the middle of the stack at 5000 K, held it at 3200 K for 4.5 ps, cooled it to 1400 K in 9 ps and then to 100 K, and relaxed it. r²SCAN at 500 eV (PAW, Γ point, dipole correction) then relaxed it for up to 12 steps, towards 0.12 eV/Å. Atoms tagged 0 stayed where the potentials put them, and those tagged 2 moved as one body. The undoped stacks' and crystalline oxides' values were calculated beforehand in the DFT code, with the same PAW files. A threshold shift is the vacuum step of a blank, which is the same stack with a layer of HfO₂, less this stack's.", "check_against_measurements": "This method missed its check: for six elements, differences between mean shifts were 0.32 V off, where 0.25 was allowed and predicting no change gives 0.44. That supports a large change's direction, and not its size. The other quantities are unchecked. No measured shift was compared for Li. No measured shift was compared for Sn.", "limits": "There is no silicon channel, gate metal or fixed charge, and the layer was put at the interface by hand. The potentials have no explicit long-range electrostatics. PET-MAD's energies favour large dipoles more than r²SCAN's do, so it probably exaggerates differences between layers. The slab's free faces can set its gap. The melt's height is fixed by an assumed volume for each oxide, which the added thickness mostly repeats.", "note": "This is one small glass. Its step scatters from glass to glass by 0.6 to 1.2 V, depending on the layer, so only the mean of many is a prediction. A state's shares are as the DFT code divides it among the atoms, and another division would give other shares.", "zero_of_the_shifts": "The blank only adds HfO₂ to HfO₂, which should shift nothing, yet its vacuum step lies 0.26 ± 0.05 V from that of the stack with no layer, for an unknown cause. So the zero of these shifts is unsure by about that much, and those from the blank were mostly more negative than the measured ones.", "threshold_shift_of_all_cells_V": {"mean": -0.307, "standard_error": 0.076, "cells": 122, "mean_from_the_stack_with_no_layer": -0.059}, "r2SCAN": {"vacuum_step_hafnia_less_silica_eV": -0.929, "slab_gap_eV": 1.889, "highest_filled_state_shares": {"Si": 0.0, "O": 0.93, "Hf": 0.05, "Sn": 0.02, "Li": 0.0}, "lowest_empty_state_shares": {"Si": 0.02, "O": 0.56, "Hf": 0.02, "Sn": 0.39, "Li": 0.01}, "threshold_shift_V": -1.153, "largest_force_left_eV_per_angstrom": 1.095, "dopants": {"Li": {"effective_coordination_number": 2.91, "oxygen_bond_angstrom": 1.976, "share_of_its_oxygens_on_Si": 0.33, "share_of_its_oxygens_on_Hf": 0.5}, "Sn": {"effective_coordination_number": 4.78, "oxygen_bond_angstrom": 2.042, "share_of_its_oxygens_on_Si": 0.33, "share_of_its_oxygens_on_Hf": 0.58}}, "Si_O_Si_bridges": 44, "oxygens_on_one_Si": 8, "O_O_bonds": 0}, "structure_from_the_learned_potentials": {"cell_angstrom": [10.5, 10.5, 29.0], "elements": "Si Si Si O O Si O Si O O O O O Si O Si O Si O O O Si O O Si O O O O O Si Si Si O Si Si O Si O O O O Si O Si O O O O O Si Si O O O Si Si O O O Si O O Si O O O O O O O O Hf O O O Hf O O O O O O O O O O O Hf Hf O O O O Hf O Hf Hf Hf Hf Hf O O O O Hf O Hf O Hf Hf O O O O Hf O O Hf O Hf Hf Hf O O Hf Hf O Hf Hf O O O O Hf O O O O O O O O O O O O Sn Sn O Li O Sn O O O Sn O Sn O Sn O O O Li", "tags": "100000100111101010100010000011111100110000011010001111111110111101101000122212212212222111111221112121211212122211211122211221112212212111221221111111111111111111111", "positions_angstrom": [[4.214, 5.497, 11.678], [4.351, 6.326, 8.869], [2.448, 8.462, 8.021], [2.838, 4.144, 6.18], [7.627, 9.33, 5.323], [5.653, 1.527, 7.77], [5.208, 0.682, 9.042], [7.677, 0.293, 6.017], [6.146, 0.677, 6.45], [0.431, 5.2, 12.301], [3.196, 9.803, 13.365], [3.799, 6.34, 10.356], [3.476, 6.159, 12.919], [7.079, 5.138, 6.123], [9.894, 8.888, 10.535], [1.261, 4.443, 6.43], [3.01, 1.658, 9.946], [0.442, 7.311, 6.371], [3.781, 9.825, 10.863], [1.574, 8.473, 6.637], [0.241, 3.421, 5.629], [9.214, 2.897, 5.945], [8.361, 5.293, 12.141], [8.537, 1.519, 5.286], [8.112, 7.9, 5.953], [5.745, 7.101, 8.711], [7.882, 7.853, 7.574], [10.353, 6.924, 7.822], [9.65, 4.805, 9.83], [8.051, 10.217, 11.752], [0.796, 8.005, 10.588], [9.397, 10.396, 10.883], [7.289, 6.381, 11.627], [0.919, 6.463, 10.069], [7.291, 6.694, 8.563], [4.309, 4.074, 6.859], [7.802, 2.344, 14.309], [7.202, 9.335, 12.81], [3.362, 9.729, 8.368], [4.557, 2.524, 7.171], [8.149, 4.062, 5.561], [8.451, 0.153, 7.435], [8.473, 1.536, 8.303], [1.272, 8.004, 12.129], [3.746, 0.241, 9.545], [7.405, 5.312, 7.715], [1.548, 8.695, 9.348], [3.285, 7.091, 7.935], [7.002, 2.208, 8.373], [9.685, 7.836, 5.518], [3.51, 9.495, 14.957], [9.7, 4.619, 11.485], [7.776, 6.71, 10.091], [3.861, 3.93, 11.351], [9.699, 3.012, 11.718], [0.283, 2.08, 12.476], [4.256, 10.378, 12.302], [9.102, 0.976, 9.703], [1.786, 2.509, 12.104], [4.376, 4.826, 8.293], [3.224, 2.448, 11.396], [5.836, 5.69, 11.773], [4.24, 1.499, 12.251], [0.204, 5.633, 8.893], [0.984, 4.418, 8.05], [5.684, 9.767, 12.603], [0.04, 0.534, 11.888], [9.368, 2.627, 7.543], [7.368, 7.74, 12.513], [7.318, 6.586, 5.388], [1.026, 5.926, 5.792], [5.529, 4.662, 5.933], [1.129, 9.653, 19.492], [3.736, 6.338, 21.891], [6.223, 1.092, 23.65], [3.736, 9.838, 21.893], [6.418, 2.557, 19.651], [6.265, 6.339, 21.694], [1.018, 6.334, 21.714], [5.366, 4.601, 19.992], [6.222, 4.59, 23.648], [3.423, 1.084, 23.711], [5.614, 1.322, 15.752], [8.662, 8.086, 23.714], [0.977, 4.585, 23.671], [6.223, 8.095, 23.643], [8.992, 2.831, 21.899], [10.192, 4.817, 16.401], [6.063, 9.734, 19.52], [0.756, 8.509, 16.151], [4.986, 8.055, 20.054], [1.938, 4.726, 14.611], [8.316, 0.355, 16.57], [6.264, 9.845, 21.689], [2.274, 6.336, 23.294], [4.919, 4.297, 15.917], [1.354, 6.259, 19.279], [8.948, 4.437, 17.894], [10.11, 1.083, 22.194], [8.871, 8.093, 18.614], [7.515, 9.836, 23.278], [2.339, 0.98, 19.38], [1.019, 9.836, 21.713], [2.76, 2.784, 17.502], [2.618, 4.445, 19.691], [2.274, 2.834, 23.294], [9.909, 9.846, 18.255], [10.107, 4.583, 22.196], [10.47, 4.713, 19.712], [7.515, 6.336, 23.281], [2.274, 9.836, 23.294], [8.992, 9.834, 21.897], [10.229, 8.065, 20.128], [10.355, 1.197, 20.059], [6.267, 2.834, 21.691], [1.323, 2.795, 19.55], [1.876, 9.68, 17.572], [7.459, 0.745, 19.285], [7.515, 2.833, 23.28], [3.422, 8.086, 23.71], [4.854, 4.588, 22.175], [1.466, 4.061, 16.301], [6.251, 6.533, 19.591], [1.02, 2.83, 21.712], [3.738, 2.837, 21.895], [9.096, 1.314, 18.307], [4.105, 4.416, 18.168], [7.516, 4.973, 16.099], [4.853, 8.089, 22.172], [4.855, 1.088, 22.174], [0.156, 2.728, 17.889], [0.978, 8.087, 23.671], [8.661, 4.583, 23.712], [5.455, 2.931, 18.003], [10.108, 8.086, 22.196], [5.106, 1.03, 20.153], [7.061, 8.812, 17.682], [10.458, 9.903, 14.999], [0.979, 1.087, 23.671], [8.665, 1.082, 23.713], [5.019, 9.009, 15.263], [8.992, 6.335, 21.902], [3.421, 4.587, 23.709], [0.106, 7.243, 17.719], [7.495, 8.207, 20.048], [2.506, 8.24, 15.222], [2.28, 5.466, 17.474], [9.043, 0.848, 14.772], [3.26, 0.757, 17.541], [7.662, 9.759, 14.314], [9.313, 5.703, 15.032], [8.021, 6.14, 18.583], [6.604, 3.031, 15.808], [8.265, 3.212, 19.406], [3.061, 0.402, 15.61], [0.218, 7.084, 14.756], [6.402, 10.082, 16.233], [8.195, 2.739, 17.052], [1.557, 6.344, 13.468], [0.086, 1.986, 14.071], [5.796, 6.16, 15.836], [4.94, 10.239, 17.864], [5.167, 6.148, 17.9], [2.218, 7.969, 19.657], [1.074, 9.607, 13.228]]}, "structure_after_r2SCAN": {"cell_angstrom": [10.5, 10.5, 29.0], "elements": "Si Si Si O O Si O Si O O O O O Si O Si O Si O O O Si O O Si O O O O O Si Si Si O Si Si O Si O O O O Si O Si O O O O O Si Si O O O Si Si O O O Si O O Si O O O O O O O O Hf O O O Hf O O O O O O O O O O O Hf Hf O O O O Hf O Hf Hf Hf Hf Hf O O O O Hf O Hf O Hf Hf O O O O Hf O O Hf O Hf Hf Hf O O Hf Hf O Hf Hf O O O O Hf O O O O O O O O O O O O Sn Sn O Li O Sn O O O Sn O Sn O Sn O O O Li", "tags": "100000100111101010100010000011111100110000011010001111111110111101101000122212212212222111111221112121211212122211211122211221112212212111221221111111111111111111111", "positions_angstrom": [[4.275, 5.388, 11.697], [4.351, 6.326, 8.869], [2.448, 8.462, 8.021], [2.838, 4.144, 6.18], [7.627, 9.33, 5.323], [5.653, 1.527, 7.77], [5.242, 0.663, 9.042], [7.677, 0.293, 6.017], [6.146, 0.677, 6.45], [0.557, 5.139, 12.145], [3.409, 9.14, 13.195], [3.821, 6.233, 10.379], [3.557, 6.019, 12.99], [7.079, 5.138, 6.123], [9.931, 8.944, 10.545], [1.261, 4.443, 6.43], [3.07, 1.59, 10.041], [0.442, 7.311, 6.371], [3.894, 9.731, 10.812], [1.574, 8.473, 6.637], [0.241, 3.421, 5.629], [9.214, 2.897, 5.945], [8.454, 5.29, 12.151], [8.537, 1.519, 5.286], [8.112, 7.9, 5.953], [5.745, 7.101, 8.711], [7.882, 7.853, 7.574], [10.353, 6.924, 7.822], [9.65, 4.758, 9.8], [8.235, 10.246, 11.961], [0.786, 7.98, 10.569], [9.465, 10.447, 10.924], [7.332, 6.304, 11.604], [0.906, 6.457, 10.03], [7.291, 6.694, 8.563], [4.309, 4.074, 6.859], [7.928, 2.237, 14.056], [7.253, 9.257, 12.788], [3.362, 9.729, 8.368], [4.557, 2.524, 7.171], [8.149, 4.062, 5.561], [8.451, 0.153, 7.435], [8.473, 1.536, 8.303], [1.245, 7.932, 12.113], [3.795, 0.201, 9.55], [7.405, 5.312, 7.715], [1.565, 8.687, 9.36], [3.285, 7.091, 7.935], [7.002, 2.208, 8.373], [9.685, 7.836, 5.518], [3.523, 8.76, 14.768], [9.75, 4.588, 11.448], [7.806, 6.661, 10.075], [4.013, 3.776, 11.458], [9.711, 2.991, 11.772], [0.344, 2.138, 12.541], [4.275, 10.162, 12.312], [9.085, 0.982, 9.733], [1.815, 2.586, 12.133], [4.376, 4.826, 8.293], [3.262, 2.346, 11.497], [5.896, 5.593, 11.746], [4.028, 1.264, 12.458], [0.189, 5.62, 8.872], [0.984, 4.418, 8.05], [5.802, 9.833, 12.557], [0.117, 0.585, 11.944], [9.368, 2.627, 7.543], [7.369, 7.703, 12.414], [7.318, 6.586, 5.388], [1.026, 5.926, 5.792], [5.529, 4.662, 5.933], [1.063, 9.226, 19.171], [3.625, 5.837, 21.56], [6.113, 0.59, 23.32], [3.626, 9.336, 21.562], [6.218, 2.091, 19.262], [6.155, 5.837, 21.363], [0.908, 5.833, 21.384], [5.289, 4.137, 19.559], [6.112, 4.088, 23.317], [3.313, 0.583, 23.38], [5.629, 1.031, 15.277], [8.552, 7.585, 23.383], [0.867, 4.083, 23.34], [6.112, 7.593, 23.313], [8.882, 2.33, 21.568], [9.748, 4.347, 16.075], [5.944, 9.259, 19.235], [0.503, 8.316, 16.011], [4.858, 7.572, 19.692], [1.828, 4.572, 14.459], [8.274, 0.372, 16.367], [6.154, 9.344, 21.359], [2.164, 5.834, 22.963], [4.763, 3.935, 15.686], [1.199, 5.863, 18.989], [8.916, 4.017, 17.883], [10.0, 0.582, 21.863], [8.753, 7.645, 18.298], [7.405, 9.335, 22.948], [2.297, 0.603, 19.082], [0.909, 9.335, 21.382], [2.376, 2.329, 17.014], [2.501, 3.913, 19.405], [2.164, 2.332, 22.963], [9.855, 9.337, 17.786], [9.997, 4.082, 21.866], [10.312, 4.281, 19.444], [7.405, 5.834, 22.95], [2.164, 9.334, 22.964], [8.882, 9.333, 21.566], [10.137, 7.622, 19.78], [10.301, 0.601, 19.718], [6.157, 2.333, 21.36], [1.219, 2.351, 19.245], [1.854, 9.368, 17.264], [7.309, 0.26, 18.981], [7.405, 2.331, 22.949], [3.312, 7.584, 23.379], [4.744, 4.086, 21.844], [1.057, 3.626, 15.89], [6.071, 6.058, 19.246], [0.909, 2.328, 21.381], [3.628, 2.335, 21.564], [8.987, 0.908, 18.196], [3.854, 3.932, 17.802], [6.977, 5.307, 14.908], [4.742, 7.588, 21.842], [4.745, 0.586, 21.843], [-0.14, 2.341, 17.629], [0.868, 7.585, 23.34], [8.551, 4.081, 23.381], [4.71, 2.094, 17.836], [9.998, 7.584, 21.865], [4.999, 0.525, 19.843], [7.058, 8.479, 17.298], [10.431, 9.789, 14.717], [0.869, 0.586, 23.34], [8.555, 0.581, 23.382], [4.944, 7.954, 15.121], [8.882, 5.834, 21.571], [3.311, 4.086, 23.378], [-0.034, 6.784, 17.416], [7.362, 7.714, 19.702], [2.28, 7.743, 15.02], [1.942, 4.923, 17.228], [9.079, 0.719, 14.584], [3.252, 0.444, 17.239], [7.615, 9.521, 14.356], [8.913, 5.636, 14.769], [7.837, 5.698, 18.196], [6.45, 2.842, 15.28], [8.208, 2.64, 19.29], [3.402, -0.288, 15.398], [-0.011, 6.936, 14.6], [6.447, 9.903, 16.04], [7.385, 2.82, 17.094], [1.526, 6.279, 13.447], [0.196, 2.054, 14.176], [5.262, 5.968, 15.467], [4.943, 9.863, 17.5], [4.948, 5.756, 17.5], [2.131, 7.536, 19.26], [0.893, 9.516, 13.114]]}, "run_times": ["melt and quench of 2 cells with the learned potential PET-MAD, 64 runs (165 atoms): 2,043 to 7,352 s each on 4 vCPUs (AMD EPYC, Intel Xeon).", "r²SCAN relaxation, 126 runs (165 atoms): 115 to 735 s each on 16 vCPUs (AMD EPYC, Intel Xeon).", "HSE06 single point, 3 runs (165 atoms): 440 to 572 s each on 16 vCPUs (AMD EPYC)."]}